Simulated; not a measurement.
{"formula": "C5H4ClNO2", "space_group": "P2_1/c", "property": "electric field gradients and quadrupole couplings", "method": {"name": "r²SCAN+rVV10", "program": "dft", "known_error": "In our tests on 74 crystals, 83 quadrupole couplings of various elements lay typically 10% from the measured ones, and within 25% four times in five, though small ones can be far off."}, "notes": ["The gradients are for atoms at rest. Vzz is the tensor's principal value of largest size. A coupling is the size of eQVzz/h, for the isotope's tabulated quadrupole moment Q (Stone, IAEA, INDC(NDS)-0833, 2021). A site's number counts its element's sites in the structure's order.", "Our tests had no ²H, and no ¹⁴N in a molecule. Where water or a CH₃, NH₃ or NH₄ group turns, a measured coupling is an average, and can be far smaller.", "The remaining notes are on the crystal's structure and ground state.", "In a crystal of molecules, the gap in r²SCAN+rVV10 was typically 35 to 45% narrower than by G₀W₀ in our tests."], "caution": "Some of these results are doubtful; see the notes after them.", "values": {"sites": {"C1": {"Vzz_1e21_V_per_m2": 1.93, "asymmetry": 0.47}, "C2": {"Vzz_1e21_V_per_m2": -2.59, "asymmetry": 0.64}, "C3": {"Vzz_1e21_V_per_m2": 3.33, "asymmetry": 0.24}, "C4": {"Vzz_1e21_V_per_m2": 2.83, "asymmetry": 0.34}, "C5": {"Vzz_1e21_V_per_m2": -2.12, "asymmetry": 0.45}, "H1": {"Vzz_1e21_V_per_m2": 2.89, "asymmetry": 0.09, "isotope": "2H", "quadrupole_coupling_size_MHz": 0.2, "highest_NQR_line_MHz": 0.154}, "H2": {"Vzz_1e21_V_per_m2": 2.16, "asymmetry": 0.25, "isotope": "2H", "quadrupole_coupling_size_MHz": 0.149, "highest_NQR_line_MHz": 0.121}, "H3": {"Vzz_1e21_V_per_m2": 2.82, "asymmetry": 0.06, "isotope": "2H", "quadrupole_coupling_size_MHz": 0.195, "highest_NQR_line_MHz": 0.149}, "H4": {"Vzz_1e21_V_per_m2": 2.58, "asymmetry": 0.17, "isotope": "2H", "quadrupole_coupling_size_MHz": 0.178, "highest_NQR_line_MHz": 0.141}, "O1": {"Vzz_1e21_V_per_m2": 12.4, "asymmetry": 0.6, "isotope": "17O", "quadrupole_coupling_size_MHz": 7.69, "highest_NQR_line_MHz": 2.17}, "O2": {"Vzz_1e21_V_per_m2": 15.7, "asymmetry": 0.79, "isotope": "17O", "quadrupole_coupling_size_MHz": 9.71, "highest_NQR_line_MHz": 2.66}, "N": {"Vzz_1e21_V_per_m2": -4.22, "asymmetry": 0.95, "isotope": "14N", "quadrupole_coupling_size_MHz": 2.09, "highest_NQR_line_MHz": 2.06}, "Cl": {"Vzz_1e21_V_per_m2": 36.2, "asymmetry": 0.15, "Vzz_axis": "towards a neighbouring C", "isotope": "35Cl", "quadrupole_coupling_size_MHz": 71.5, "highest_NQR_line_MHz": 35.9}}}, "structure": {"cell": {"a": 4.191, "b": 10.288, "c": 13.6, "beta": 107.64}, "sites": [["C", "4e", -0.0082, 0.0471, 0.2482], ["C", "4e", 0.0223, 0.525, 0.1503], ["C", "4e", 0.1875, 0.1446, 0.2291], ["C", "4e", 0.3579, 0.2037, 0.4053], ["C", "4e", 0.3757, 0.2278, 0.3077], ["H", "4e", 0.1505, 0.0163, 0.8127], ["H", "4e", 0.1723, 0.0896, 0.5007], ["H", "4e", 0.2033, 0.16, 0.1519], ["H", "4e", 0.4528, 0.1352, 0.7227], ["O", "4e", 0.1978, 0.0619, 0.6243], ["O", "4e", 0.43, 0.676, 0.7089], ["N", "4e", 0.1704, 0.1055, 0.4244], ["Cl", "4e", 0.4279, 0.704, 0.491]], "relaxed_in": "r²SCAN+rVV10", "starting_structure": "a measured one from the Crystallography Open Database"}, "ground_state": {"method": "r²SCAN+rVV10", "program": "dft", "energy_above_hull_meV_per_atom": 276, "magnetic_order": "none"}, "notes_on_the_results": {"notes": ["By Löwdin's projections, Cl's p orbital along the axis of Vzz holds 1.25 electrons, and the two across it 1.92 each on average. These counts move charge from anions to cations, so they compare only between sites with like neighbours, and to about 0.03 electron. In our tests such counts followed large changes of a gradient, but not always those of about 10%.", "Where the asymmetry is near 1, Vzz's sign and axis say little.", "The remaining notes are on the crystal's structure and ground state.", "Its volume ends 6% smaller than in the measured structure from which it began. The calculation leaves out thermal and zero-point expansion."]}, "run_times": {"this_property": ["r²SCAN+rVV10 single point with electric field gradients (52 atoms, 72 k-points): 21 s on 16 vCPUs (Intel Xeon).", "r²SCAN+rVV10 single point (52 atoms, 72 k-points): 32 s on 16 vCPUs (Intel Xeon).", "Together these used 14 vCPU-minutes."]}}